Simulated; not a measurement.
{"formula": "SrY2O4", "space_group": "Cmcm", "property": "point defect", "of": {"defect": "Y vacancy"}, "method": {"name": "HSE06 supercell at one k-point, with the atoms held where r²SCAN left them after a search in PBEsol, and corrected for its size", "program": "VASP 6.6.1, with our DFT code for the band gap and the permittivities, and pydefect 0.10.1 for the correction", "known_error": "This sort of defect wasn't checked systematically, but donors' levels deeper than 0.1 eV were 0.3 eV from measured ones on average, and anion vacancies' 0.5 eV; it binds localised holes less deeply than our study in r²SCAN, by up to 2 eV in the widest gaps."}, "notes": ["Charges from +3 to −3 were calculated, in a supercell of 70 atoms whose images lie 10.1 Å apart. There, at one mean-value k-point, away from Γ, VASP relaxed 49 defect structures with PBEsol, and then, with r²SCAN, the best at each charge that the defect held. A relaxation stops, often at its first step in the second functional, once it is predicted to gain under 4 meV more in the first or 8 meV in the second, and that gain is counted. One that runs out of steps may have up to 50 meV left. The size correction (after Kumagai and Oba) uses a static permittivity of 16.2 to 19.2 by axis.", "At a charge of −1 or above, the vacancy's holes can bond the anions around it in many ways. So further starting structures brought those anions together, or moved one towards the empty site. The most promising new structures, if any, were also relaxed in r²SCAN, and count where it finds them clearly lower. A still lower one isn't ruled out.", "Only the nearest neighbours are listed, so longer bonds may be left out.", "The remaining notes are on the crystal's structure and ground state.", "The gap in r²SCAN is typically 20 to 30% too narrow, by our tests."], "caution": "Some of these results are doubtful; see the notes after them.", "values": {"host_band_gap_eV": 4.7, "stable_charges": null, "transition_levels": [{"charges": "+3/+2", "above_valence_band_eV": 0.56, "below_conduction_band_eV": 4.14}, {"charges": "+2/+1", "above_valence_band_eV": 0.84, "below_conduction_band_eV": 3.86}, {"charges": "+1/0", "above_valence_band_eV": 1.03, "below_conduction_band_eV": 3.67}, {"charges": "0/-2", "above_valence_band_eV": null, "below_conduction_band_eV": null}, {"charges": "-2/-3", "above_valence_band_eV": 1.63, "below_conduction_band_eV": 3.07}]}, "structure": {"cell": {"a": 3.363, "b": 11.15, "c": 11.096}, "sites": [["Sr", "4c", 0, 0.1128, 0.25], ["Y", "8f", 0, 0.3669, 0.0727], ["O", "4a", 0, 0, 0], ["O", "4c", 0, 0.4545, 0.25], ["O", "8f", 0, 0.2645, 0.6087]], "relaxed_in": "r²SCAN", "starting_structure": "a calculated one from the Alexandria database"}, "ground_state": {"method": "r²SCAN", "program": "our DFT code", "energy_above_hull_meV_per_atom": 32, "magnetic_order": "none"}, "notes_on_the_results": {"notes": ["VASP then ran HSE06 on eight of the defect's structures and on the perfect cell, with the atoms held. Those are the states that were stable in r²SCAN or might become so, and the hybrid hasn't tested any other charge. The valence-band top is the perfect cell's highest level, moved by r²SCAN's step from its k-point to the true top, and the gap of 4.7 eV is HSE06's by our DFT code.", "The study in r²SCAN has these doubts. The closed shell at a charge of −1 came out unstable beside a stable open one, from whose structure it wasn't started. So a lower form or spin of it may have been missed, and its energy and levels aren't settled. By this method a hole also traps itself in the perfect crystal, by 0.62 eV, so no more than the rest of its depth binds it to the defect. The hybrid ran only on its structures, so a level beside a charge of −1 isn't settled here either.", "As the Fermi level rises through the gap, the defect's charge seems to go from +3 to +2, then +1, then 0, then −2, then −3. (+3/+2) lies 0.56 eV above the valence-band top and 4.14 eV below the conduction-band bottom. (+2/+1) lies 0.84 eV above the valence-band top and 3.86 eV below the conduction-band bottom. (+1/0) lies 1.03 eV above the valence-band top and 3.67 eV below the conduction-band bottom. (0/−2) isn't settled, and came out 1.45 eV above the valence-band top and 3.24 eV below the conduction-band bottom. It takes more than one electron at once (negative U), and there the charge −1 lies 0.20 eV higher. (−2/−3) lies 1.63 eV above the valence-band top and 3.07 eV below the conduction-band bottom.", "Counting from the valence-band top, the study from r²SCAN's energies, in the same gap, has (+3/+2) at 0.37 eV; (+2/0) at 0.93 eV; (0/−2) unsettled at 1.19 eV; (−2/−3) at 2.01 eV. That study's energy at a charge of −2 isn't plain r²SCAN's, whose self-interaction tends to spread a carrier. The trapped hole's energy is taken from its orbital, as calculated in the same structure without that carrier. Not all of that study's levels are settled.", "At a charge of −3, its 6 nearest O (at first 2.20 to 2.38 Å away) move about 0.25 Å outwards. At a charge of −2, with one unpaired electron and 79% of the atoms' spin on one O, its 6 nearest O (at first 2.20 to 2.38 Å away) move about 0.25 Å outwards. At a charge of 0, with one unpaired electron and 91% of the atoms' spin on two O, one O atom nearby moves 1.8 Å, and then has 1 O at 1.39 Å. At a charge of +1, one O atom nearby moves 2.0 Å, into the empty site, and then has 2 O at 1.50 Å. At a charge of +2, with one unpaired electron and 65% of the atoms' spin on one O, one O atom nearby moves 2.0 Å, into the empty site, and then has 2 O at 1.43 Å.", "At a charge of 0, HSE06 leaves a force of 1.9 eV/Å, net of any in the perfect cell, on an atom, so that state might gain up to some tenths of an eV by relaxing. With self-interaction taken out, the study in r²SCAN traps a hole 2.01 eV from the valence-band top, at a charge of −2. Methods can differ by half an eV or more on such a carrier, even on one structure.", "The charge +1 is stable by only 0.10 eV, which is within this method's error, so it may not be stable at all. In the study in r²SCAN, the last hole at a charge of +3 is bound hardly more deeply, if at all, than one that traps itself in the perfect crystal, which gains 0.62 eV with its self-interaction avoided. So it may belong or pass to the host, and that charge may not be stable. HSE06 often makes so wide a gap too narrow, by a few tenths of an eV or, in the widest, by over 2 eV, so levels may lie further from one edge or both than is given, and one just inside the true gap may be missed.", "The remaining notes are on the crystal's structure and ground state.", "The crystal lies 32 meV per atom above another structure of this formula, a measured one (COD 2002282) in space group Pnma."]}, "run_times": {"this_property": ["Our DFT code, r²SCAN single point (14 atoms, 48 k-points): 9 s on 4 vCPUs (AMD EPYC).", "Our DFT code, HSE06 single point with band energies (14 atoms, 24 k-points, bands at 1 k-point): 30 s on 16 vCPUs (AMD EPYC).", "Our DFT code, r²SCAN single point with band energies (14 atoms, 96 k-points, bands at 4 k-points): 13 s on 4 vCPUs (AMD EPYC).", "Our DFT code, r²SCAN DFPT Γ-point phonons, permittivity and Born charges with their ground state (14 atoms, 48 k-points, further k-points of its own for the field's response): 28 s on 16 vCPUs (AMD EPYC).", "pydefect, finite-size charge corrections, 69 runs: 2 to 6 s each on 4 vCPUs, summing to 3.0 min.", "Its runs, timed or not, include those on the perfect crystal, and the semilocal search for the defect's structures."]}}